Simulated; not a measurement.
{"material": "amorphous Hf₁O₁.₇₁N₀.₁₉ on monolayer MoSe₂", "family": "amorphous insulators on monolayer channels", "design": {"channel": "MoSe2", "host": "Hf", "guest": null, "share": 0.3, "nitrogen": 0.1}, "what": "one periodic stack of amorphous Hf₁O₁.₇₁N₀.₁₉ and monolayer MoSe₂, with two interfaces", "formula": "Hf41Mo12H8N8O74Se24", "method": "A stack is periodic, with one perfect trigonal prismatic sheet of 12 formula units between the two faces of a film of the insulator. The film was melted and quenched alone by the learned potential PET-MAD, with every mass set to 25 u, and four hydrogens on each face, which extra anions balance (two H₂O in an oxide). Restraints kept it within 21 Å, the anions apart, and each hydrogen on an anion near its face. That potential, with D3's dispersion, laid the sheet on the film and set the stack's height. Then r²SCAN+rVV10 relaxed its atoms for up to about eight steps at Γ, and r²SCAN at one other k-point lined up the sheet and the film's middle by the potentials at their atoms. The insulator's edges are medians over 6 cells of the glass alone, which PET-MAD quenched and r²SCAN relaxed. They are from PBE0 with 1/ε∞ of exact exchange, in one snapshot of PET-MAD's zero-point and 300 K vibrations. The sheet is cut from the 2H crystal, as r²SCAN+rVV10 relaxes that. Its edges are the free sheet's in HSE06, each moved as spin–orbit coupling moves r²SCAN's. The code is our DFT code, but for the crystal, the spin–orbit shifts and the glass's ε∞, which are VASP's.", "check_against_measurements": {"summary": "This method failed its check, against 20 barriers for holes by photoemission on MoS₂ and WS₂ of one or more layers. A change of insulator was 1.31 eV off (root mean square), where 0.5 was allowed and predicting no change gives 1.28. The values were 1.0 eV off, and the worst, one each of TiO₂ and ZnO, 2.5 eV. Three changes of channel on silica were 0.95 eV off, against 0.57. Six conduction edges by internal photoemission were from 0.4 eV too low to 1.4 eV too high. These figures are from before hydrogen was tethered to the anions in the melt. The channel's gap, which the barrier for electrons subtracts, is unchecked, as are the density, the permittivity and the bonds.", "properties": {}}, "caveats": ["The barriers rest on the dipoles of the film's faces, which the potential and the assumed amount of hydrogen set, and the standard errors leave that out. The potential feels no long-range field, and nothing keeps a film unpolarised. So a stack's barriers are for the film's middle, between faces whose own can differ by 2 eV. An insulator that is grown on a sheet may meet it quite differently, and its screening of the sheet's gap isn't included.", "A stack has a gap if r²SCAN gives it over 0.3 eV at its one k-point. The others are averaged in, and the mean is unsound if they are the majority.", "By our own rule, a cell is partly crystallised if its cations' strongest Bragg peak is over half a perfect crystal's. Glassy ones have 0.15 to 0.4 of it, and some lie between.", "The hybrid's gaps of these glasses can miss those of real films by about 2 eV either way. Silica's is 9.9 eV against a measured 8.9 (Afanas'ev and Stesmans, 2000).", "The quick quench leaves defects in some films, such as molecules of water, or silicon with under four anions."], "this_stack": {"electron_barrier_ev": 1.563, "hole_barrier_ev": 1.933, "r2scan_gap_at_one_k_point_ev": 1.999}, "mean_of_all_stacks": {"electron_barrier_ev": 1.956, "hole_barrier_ev": 1.54, "percent_with_a_gap": 100.0}, "partly_crystallised": false, "strongest_bragg_peak_of_the_cations": 0.306, "closest_pair_across_without_hydrogen": {"atoms": "Se–O", "angstrom": 3.07}, "hydrogens_on_no_anion": 0, "oxygens_with_two_or_more_hydrogens": 0, "quench_ps": 14.1, "structure_from_learned_potential": {"lattice_angstrom": [[11.46, 0.0, 0.0], [-5.73, 9.924, 0.0], [0.0, 0.0, 24.082]], "sites_fractional": [["Mo", 0.1521, 0.6638, 0.0723], ["Se", 0.821, 0.3316, 0.0036], ["Se", 0.8182, 0.3306, 0.1414], ["Mo", 0.3185, 0.9968, 0.0721], ["Se", 0.9863, 0.6645, 0.0036], ["Se", 0.9861, 0.6645, 0.1413], ["Mo", 0.1524, 0.1645, 0.0735], ["Se", 0.8197, 0.8317, 0.0043], ["Se", 0.8199, 0.831, 0.1419], ["Mo", 0.3188, 0.498, 0.0732], ["Se", 0.9852, 0.1638, 0.0054], ["Se", 0.9857, 0.1642, 0.1424], ["Mo", 0.4852, 0.8307, 0.0724], ["Se", 0.1524, 0.4967, 0.004], ["Se", 0.1526, 0.4987, 0.1418], ["Mo", 0.4866, 0.3336, 0.0721], ["Se", 0.152, 0.9982, 0.004], ["Se", 0.1529, 0.9968, 0.1414], ["Mo", 0.6532, 0.6651, 0.073], ["Se", 0.3176, 0.3313, 0.0044], ["Se", 0.3204, 0.332, 0.1417], ["Mo", 0.8193, 0.9974, 0.0735], ["Se", 0.4857, 0.6638, 0.0043], ["Se", 0.4862, 0.6654, 0.1415], ["Mo", 0.6541, 0.1652, 0.072], ["Se", 0.3191, 0.8308, 0.0034], ["Se", 0.3185, 0.8306, 0.1407], ["Mo", 0.8205, 0.4979, 0.0727], ["Se", 0.4863, 0.1649, 0.0038], ["Se", 0.4864, 0.1669, 0.1389], ["Mo", 0.9861, 0.8305, 0.0727], ["Se", 0.6548, 0.5, 0.0042], ["Se", 0.6534, 0.4984, 0.1414], ["Mo", 0.9861, 0.3314, 0.0733], ["Se", 0.6534, 0.9974, 0.0038], ["Se", 0.6515, 0.9978, 0.141], ["O", 0.5698, 0.4514, 0.767], ["Hf", 0.6027, 0.3245, 0.3901], ["Hf", 0.9299, 0.9013, 0.5091], ["O", 0.7383, 0.119, 0.5102], ["O", 0.1889, 0.8906, 0.3252], ["Hf", 0.217, 0.7558, 0.3752], ["N", 0.6512, 0.2466, 0.804], ["O", 0.2272, 0.3789, 0.781], ["O", 0.0179, 0.0195, 0.3395], ["O", 0.1451, 0.3246, 0.6713], ["Hf", 0.9792, 0.4263, 0.5831], ["O", 0.7541, 0.1954, 0.707], ["O", 0.8395, 0.7681, 0.3216], ["O", 0.2045, 0.6963, 0.4564], ["N", 0.1656, 0.063, 0.6792], ["O", 0.1371, 0.894, 0.5817], ["O", 0.5718, 0.7869, 0.631], ["O", 0.5711, 0.4661, 0.5969], ["Hf", 0.3258, 0.0031, 0.7253], ["O", 0.7673, 0.4696, 0.4526], ["O", 0.3382, 0.1681, 0.7759], ["O", 0.4234, 0.5737, 0.5524], ["Hf", 0.1391, 0.2567, 0.5029], ["O", 0.2321, 0.3376, 0.3378], ["Hf", 0.1551, 0.4186, 0.3869], ["O", 0.599, 0.0223, 0.6024], ["Hf", 0.0118, 0.8543, 0.3691], ["O", 0.7774, 0.9952, 0.2684], ["N", 0.7452, 0.0268, 0.3972], ["Hf", 0.3075, 0.4318, 0.6119], ["O", 0.8476, 0.5095, 0.5609], ["Hf", 0.9303, 0.1864, 0.6954], ["Hf", 0.786, 0.0307, 0.5837], ["N", 0.4249, 0.1614, 0.6617], ["O", 0.0429, 0.1337, 0.7541], ["O", 0.0123, 0.3823, 0.7375], ["Hf", 0.4026, 0.7724, 0.798], ["O", 0.8417, 0.1513, 0.7888], ["O", 0.0124, 0.5683, 0.6487], ["O", 0.7331, 0.8653, 0.536], ["O", 0.9572, 0.4708, 0.271], ["Hf", 0.6349, 0.0723, 0.7718], ["N", 0.8289, 0.9867, 0.6689], ["O", 0.2062, 0.6504, 0.7642], ["O", 0.4178, 0.8987, 0.3534], ["O", 0.0034, 0.7511, 0.5016], ["Hf", 0.8947, 0.481, 0.3437], ["O", 0.4648, 0.7082, 0.4563], ["O", 0.2515, 0.2502, 0.579], ["Hf", 0.669, 0.8113, 0.7128], ["O", 0.2174, 0.9276, 0.4342], ["O", 0.9782, 0.4178, 0.4024], ["Hf", 0.638, 0.6793, 0.5811], ["O", 0.2625, 0.8322, 0.6771], ["Hf", 0.5429, 0.0639, 0.5265], ["O", 0.7271, 0.493, 0.3415], ["O", 0.6219, 0.572, 0.5025], ["Hf", 0.8316, 0.3755, 0.7624], ["O", 0.7112, 0.3814, 0.686], ["O", 0.4788, 0.3387, 0.8905], ["O", 0.9484, 0.3914, 0.8406], ["O", 0.376, 0.184, 0.3814], ["O", 0.8128, 0.8196, 0.7576], ["Hf", 0.4534, 0.5224, 0.4592], ["N", 0.3711, 0.8266, 0.5525], ["Hf", 0.3207, 0.1326, 0.4592], ["O", 0.5297, 0.2503, 0.3098], ["O", 0.2775, 0.1384, 0.2738], ["Hf", 0.6452, 0.6143, 0.3292], ["Hf", 0.8369, 0.2096, 0.4378], ["O", 0.5089, 0.4967, 0.2756], ["O", 0.3789, 0.7018, 0.8718], ["N", 0.2473, 0.4678, 0.4599], ["Hf", 0.6119, 0.1887, 0.6507], ["Hf", 0.5493, 0.8773, 0.4054], ["Hf", 0.6586, 0.4183, 0.5276], ["N", 0.0033, 0.6619, 0.3843], ["O", 0.5132, 0.0029, 0.6989], ["O", 0.913, 0.5695, 0.7657], ["Hf", 0.8184, 0.9467, 0.34], ["O", 0.6216, 0.2493, 0.5711], ["Hf", 0.2846, 0.6236, 0.517], ["Hf", 0.0319, 0.2736, 0.815], ["O", 0.1313, 0.0705, 0.4891], ["Hf", 0.9663, 0.565, 0.4686], ["O", 0.3534, 0.0564, 0.5324], ["Hf", 0.5107, 0.2992, 0.8156], ["O", 0.3389, 0.314, 0.4778], ["O", 0.6075, 0.8847, 0.7815], ["O", 0.125, 0.8759, 0.7579], ["O", 0.2184, 0.5955, 0.3493], ["O", 0.5116, 0.467, 0.3867], ["O", 0.9677, 0.767, 0.673], ["Hf", 0.3846, 0.3231, 0.3132], ["O", 0.1071, 0.6269, 0.5475], ["Hf", 0.2655, 0.0942, 0.6076], ["O", 0.6182, 0.7666, 0.3551], ["O", 0.4605, 0.007, 0.2473], ["Hf", 0.2378, 0.5141, 0.7229], ["O", 0.4893, 0.9779, 0.4547], ["Hf", 0.4161, 0.8239, 0.633], ["O", 0.4353, 0.6645, 0.7389], ["O", 0.4143, 0.9554, 0.7937], ["Hf", 0.98, 0.701, 0.596], ["O", 0.6729, 0.6568, 0.6687], ["O", 0.0826, 0.2195, 0.882], ["Hf", 0.3853, 0.0447, 0.3124], ["Hf", 0.9888, 0.9231, 0.7209], ["Hf", 0.2408, 0.237, 0.7255], ["O", 0.9331, 0.3804, 0.5034], ["O", 0.3886, 0.411, 0.6845], ["O", 0.9624, 0.0907, 0.5434], ["O", 0.7403, 0.2737, 0.3801], ["O", 0.8406, 0.7485, 0.574], ["O", 0.8889, 0.239, 0.6164], ["O", 0.5399, 0.2509, 0.4711], ["Hf", 0.5922, 0.4634, 0.6849], ["Hf", 0.0685, 0.6906, 0.7206], ["O", 0.8948, 0.8641, 0.431], ["O", 0.2956, 0.6005, 0.6438], ["Hf", 0.2176, 0.8497, 0.5118], ["O", 0.0236, 0.2293, 0.4348], ["O", 0.1513, 0.4161, 0.5614], ["H", 0.7035, 0.0096, 0.2603], ["H", 0.5037, 0.0764, 0.2197], ["H", 0.0259, 0.4931, 0.2437], ["H", 0.1816, 0.0924, 0.2833], ["H", 0.0045, 0.4847, 0.8507], ["H", 0.4122, 0.6782, 0.9039], ["H", 0.1582, 0.2306, 0.9033], ["H", 0.5298, 0.3828, 0.9232]]}, "structure_after_r2scan": {"lattice_angstrom": [[11.46, 0.0, 0.0], [-5.73, 9.924, 0.0], [0.0, 0.0, 24.082]], "sites_fractional": [["Mo", 0.1342, 0.6756, 0.0783], ["Se", 0.8007, 0.3411, 0.0089], ["Se", 0.7994, 0.3409, 0.1474], ["Mo", 0.3, 0.008, 0.0785], ["Se", 0.9678, 0.6751, 0.0092], ["Se", 0.9669, 0.6747, 0.1474], ["Mo", 0.1335, 0.1751, 0.0787], ["Se", 0.8008, 0.842, 0.0091], ["Se", 0.8006, 0.8412, 0.1478], ["Mo", 0.3006, 0.5082, 0.0785], ["Se", 0.9664, 0.1747, 0.0098], ["Se", 0.9668, 0.1746, 0.148], ["Mo", 0.4666, 0.8418, 0.0784], ["Se", 0.1334, 0.5079, 0.0095], ["Se", 0.1341, 0.5086, 0.1471], ["Mo", 0.4671, 0.3426, 0.0776], ["Se", 0.1334, 0.0084, 0.0095], ["Se", 0.1327, 0.0073, 0.1474], ["Mo", 0.6345, 0.6759, 0.0784], ["Se", 0.2993, 0.3416, 0.0092], ["Se", 0.3011, 0.342, 0.1476], ["Mo", 0.801, 0.0078, 0.0785], ["Se", 0.467, 0.6751, 0.0097], ["Se", 0.4675, 0.6755, 0.1476], ["Mo", 0.6338, 0.1751, 0.0779], ["Se", 0.3004, 0.842, 0.0092], ["Se", 0.3003, 0.8418, 0.1477], ["Mo", 0.8012, 0.5079, 0.078], ["Se", 0.4664, 0.1742, 0.0091], ["Se", 0.4668, 0.1774, 0.146], ["Mo", 0.9664, 0.8411, 0.0782], ["Se", 0.6353, 0.5099, 0.0095], ["Se", 0.6349, 0.5086, 0.1468], ["Mo", 0.9663, 0.341, 0.0787], ["Se", 0.634, 0.0079, 0.0092], ["Se", 0.6348, 0.0082, 0.1466], ["O", 0.5769, 0.4494, 0.7657], ["Hf", 0.6108, 0.3257, 0.3881], ["Hf", 0.9359, 0.8973, 0.5076], ["O", 0.7397, 0.1108, 0.5089], ["O", 0.1945, 0.8828, 0.3211], ["Hf", 0.2238, 0.7483, 0.3712], ["N", 0.6522, 0.2425, 0.8], ["O", 0.2272, 0.3764, 0.7792], ["O", 0.0295, 0.019, 0.3407], ["O", 0.1489, 0.3232, 0.6693], ["Hf", 0.9846, 0.4227, 0.5817], ["O", 0.7584, 0.1907, 0.7058], ["O", 0.8502, 0.7674, 0.3224], ["O", 0.2159, 0.6984, 0.4534], ["N", 0.1697, 0.0665, 0.676], ["O", 0.1402, 0.8897, 0.5785], ["O", 0.576, 0.7816, 0.6297], ["O", 0.5813, 0.4634, 0.5953], ["Hf", 0.3315, 0.9988, 0.7231], ["O", 0.7751, 0.4673, 0.4512], ["O", 0.3467, 0.1678, 0.7712], ["O", 0.4281, 0.5684, 0.5507], ["Hf", 0.1419, 0.2535, 0.5009], ["O", 0.2435, 0.3336, 0.3391], ["Hf", 0.1578, 0.4106, 0.3851], ["O", 0.6044, 0.0153, 0.6013], ["Hf", 0.0272, 0.8561, 0.3693], ["O", 0.7897, 0.992, 0.2709], ["N", 0.7495, 0.0228, 0.3978], ["Hf", 0.3109, 0.428, 0.6102], ["O", 0.8542, 0.5042, 0.5598], ["Hf", 0.9337, 0.1824, 0.6937], ["Hf", 0.7907, 0.0274, 0.5807], ["N", 0.4272, 0.144, 0.6552], ["O", 0.0454, 0.1297, 0.7527], ["O", 0.0119, 0.3751, 0.7366], ["Hf", 0.4043, 0.7664, 0.7962], ["O", 0.8429, 0.1423, 0.7876], ["O", 0.0197, 0.5655, 0.6474], ["O", 0.739, 0.8607, 0.5347], ["O", 0.9657, 0.4633, 0.2691], ["Hf", 0.6392, 0.0675, 0.7706], ["N", 0.8352, 0.9823, 0.6673], ["O", 0.2073, 0.6488, 0.7622], ["O", 0.4234, 0.8952, 0.3512], ["O", 0.0079, 0.7458, 0.4987], ["Hf", 0.9026, 0.4778, 0.3415], ["O", 0.4703, 0.7049, 0.4554], ["O", 0.2598, 0.2505, 0.5751], ["Hf", 0.6755, 0.8088, 0.7113], ["O", 0.2146, 0.9246, 0.4301], ["O", 0.9825, 0.4154, 0.4022], ["Hf", 0.6432, 0.6749, 0.5795], ["O", 0.2658, 0.8276, 0.6754], ["Hf", 0.5422, 0.0522, 0.5261], ["O", 0.7376, 0.4934, 0.3398], ["O", 0.6251, 0.5663, 0.5001], ["Hf", 0.8334, 0.3732, 0.759], ["O", 0.7146, 0.3766, 0.683], ["O", 0.4859, 0.3343, 0.8897], ["O", 0.9451, 0.3835, 0.8381], ["O", 0.3867, 0.1735, 0.3787], ["O", 0.8192, 0.8172, 0.7555], ["Hf", 0.4588, 0.5189, 0.4563], ["N", 0.3772, 0.8276, 0.551], ["Hf", 0.3261, 0.1321, 0.4566], ["O", 0.5375, 0.2585, 0.3072], ["O", 0.2844, 0.1365, 0.272], ["Hf", 0.6564, 0.6155, 0.3279], ["Hf", 0.8397, 0.2065, 0.437], ["O", 0.519, 0.502, 0.2737], ["O", 0.3845, 0.7044, 0.8711], ["N", 0.2505, 0.4665, 0.4575], ["Hf", 0.6182, 0.1833, 0.6476], ["Hf", 0.5544, 0.8746, 0.404], ["Hf", 0.6649, 0.4144, 0.5261], ["N", 0.0109, 0.6574, 0.3824], ["O", 0.5196, 0.9978, 0.6973], ["O", 0.913, 0.5668, 0.7624], ["Hf", 0.8285, 0.9425, 0.343], ["O", 0.6271, 0.2425, 0.5679], ["Hf", 0.2915, 0.6216, 0.5148], ["Hf", 0.0316, 0.2681, 0.8143], ["O", 0.1363, 0.0667, 0.4884], ["Hf", 0.973, 0.559, 0.4658], ["O", 0.3573, 0.0534, 0.5284], ["Hf", 0.5146, 0.2971, 0.8142], ["O", 0.3375, 0.3101, 0.4717], ["O", 0.6081, 0.8773, 0.779], ["O", 0.1289, 0.8757, 0.7551], ["O", 0.219, 0.5861, 0.3453], ["O", 0.5206, 0.4647, 0.3843], ["O", 0.9735, 0.7665, 0.6696], ["Hf", 0.3963, 0.3258, 0.309], ["O", 0.1127, 0.6225, 0.544], ["Hf", 0.2662, 0.0894, 0.6041], ["O", 0.6269, 0.764, 0.3569], ["O", 0.4916, 0.0348, 0.2494], ["Hf", 0.2361, 0.5114, 0.7209], ["O", 0.4919, 0.9758, 0.4524], ["Hf", 0.4208, 0.8205, 0.6321], ["O", 0.4326, 0.6538, 0.7384], ["O", 0.4171, 0.9499, 0.7913], ["Hf", 0.9853, 0.696, 0.5937], ["O", 0.6773, 0.6527, 0.6674], ["O", 0.0816, 0.2176, 0.8819], ["Hf", 0.3895, 0.0441, 0.3126], ["Hf", 0.9935, 0.9235, 0.7173], ["Hf", 0.2432, 0.2359, 0.7248], ["O", 0.9355, 0.3722, 0.5025], ["O", 0.3937, 0.4005, 0.6812], ["O", 0.9676, 0.0883, 0.5415], ["O", 0.7455, 0.2706, 0.3786], ["O", 0.8446, 0.7412, 0.5714], ["O", 0.8916, 0.2348, 0.615], ["O", 0.5418, 0.2574, 0.469], ["Hf", 0.5979, 0.4609, 0.6835], ["Hf", 0.0711, 0.6905, 0.7191], ["O", 0.8995, 0.8631, 0.4298], ["O", 0.2996, 0.598, 0.6418], ["Hf", 0.2209, 0.847, 0.5077], ["O", 0.026, 0.225, 0.4326], ["O", 0.1561, 0.412, 0.5594], ["H", 0.7188, 0.0083, 0.2592], ["H", 0.5527, 0.1232, 0.2346], ["H", 0.0494, 0.4962, 0.2495], ["H", 0.1879, 0.0917, 0.2803], ["H", 0.9813, 0.4628, 0.861], ["H", 0.4157, 0.6763, 0.9024], ["H", 0.1455, 0.2207, 0.9084], ["H", 0.5244, 0.3918, 0.9214]]}, "definitions": "The barrier for holes is the channel's valence edge less the insulator's, and that for electrons is the insulator's conduction edge less the channel's. By our own rule, the glass's valence edge passes over one filled level for every 20 anions, which in oxides usually puts it 0.2 to 0.7 eV under the highest, and with nitrogen can put it further. Its conduction edge passes over up to as many empty levels that are spread over fewer than ten atoms.", "run_times": ["r²SCAN and HSE06 on the channel in our DFT code, 2 runs (3 to 12 atoms): 10 to 58 s each on 16 vCPUs (AMD EPYC).", "melt, quench and vibrations of the glass with PET-MAD, 6 runs (99 atoms): 1,754 to 2,446 s each on 4 vCPUs (AMD EPYC).", "r²SCAN relaxation of the glass in our DFT code, 6 runs (99 atoms): 129 to 827 s each on 16 vCPUs (AMD EPYC, Intel Xeon).", "levels of the glass in our DFT code, once with HSE06 and twice with dielectric-dependent PBE0, 6 runs (99 atoms): 423 to 873 s each on 16 vCPUs (AMD EPYC, Intel Xeon).", "melt and quench of the film with PET-MAD, 16 runs (131 atoms): 1,026 to 1,591 s each on 4 vCPUs (AMD EPYC, Intel Xeon).", "relaxation of the sheet on the film with PET-MAD and D3, 16 runs (167 atoms): 233 to 711 s each on 4 vCPUs (AMD EPYC, Intel Xeon).", "r²SCAN+rVV10 relaxation of the stack in our DFT code, 16 runs (167 atoms): 104 to 283 s each on 16 vCPUs (AMD EPYC, Intel Xeon)."]}